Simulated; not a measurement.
{"formula": "Y4AlS3", "space_group": "Cmmm", "property": "relaxed structure and formation energy", "method": {"name": "r²SCAN", "program": "dft", "known_error": "On compounds other than oxides and halides in our tests, it missed measured formation enthalpies by 0.06 eV per atom and volumes by 1.6% on average. Its competing phases and elements may have used any of our builds. Put on one zero, their energies agreed within 0.13 meV per atom in nine of ten, but about one magnetic run in fifty ended in another state."}, "notes": ["A learned potential took the relaxation's first steps, and DFT finished it. No distortion of lower symmetry was looked for, except any that an order of spins or orbitals brings, so the crystal may be unstable against one.", "The hull is built from a list of measured and predicted phases of these elements, in the same method. Most of those were relaxed by a learned potential and then loosely by DFT, which in a few left the potential's cell as it was.", "In our tests the cohesive energies of 22 transition metals missed by 0.4 eV per atom on average, and a compound carries its elements' errors in proportion.", "The states at the Fermi level are averaged over about 0.1 eV.", "A label such as Y1 counts that element's sites, in the structure's order.", "The formation energy is relative to hcp Y (ferromagnetic in r²SCAN, unlike the real metal; the moments lower that metal by about 40 meV per Y atom), fcc Al and orthorhombic S₈.", "Our list of phases has no other structure of this formula, so none was compared."], "values": {"formation_energy_eV_per_atom": -1.753, "energy_above_hull_meV_per_atom": 72, "cohesive_energy_eV_per_atom": 5.37, "band_gap_eV": 0.0, "states_at_fermi_level_per_eV_per_atom": 0.37, "unenhanced_sommerfeld_coefficient_mJ_per_K2_per_mol_of_atoms": 0.87, "density_g_per_cm3": 4.38, "volume_Å3_per_atom": 22.71, "magnetic_order": "none", "dimensions_of_bonding": 3, "is_polar": false, "nearest_neighbours_Å": {"Y–S": 2.78, "Y–Al": 2.85}, "neighbours": {"Y1": "4 S (2 at 2.78 and 2 at 2.85 Å) and 2 Al at 2.87 Å [YS₄, with angles of 89, 91 and 177°]", "Y2": "5 S (4 at 2.82 and 1 at 2.85 Å) and 1 Al at 2.85 Å", "Al": "6 Y (2 at 2.85 and 4 at 2.87 Å) [octahedron, angles 85 to 95°]", "S1": "6 Y (4 at 2.78 and 2 at 2.85 Å)", "S2": "6 Y (4 at 2.82 and 2 at 2.85 Å)"}, "shortest_distances_of_other_pairs_Å": {"Y–Y": 3.9, "Al–Al": 3.9}, "lowest_mixture_of_other_formulas": [{"formula": "Y6AlS4", "space_group": "Cmcm", "share_of_atoms": 0.458, "formation_energy_eV_per_atom": -1.766, "structure_is_from": "Alexandria"}, {"formula": "YS", "space_group": "Fm-3m", "share_of_atoms": 0.417, "formation_energy_eV_per_atom": -2.264, "structure_is_from": "the Materials Project"}, {"formula": "YAl2", "space_group": "Fd-3m", "share_of_atoms": 0.125, "formation_energy_eV_per_atom": -0.581, "structure_is_from": "the Materials Project"}], "energy_above_that_mixture_meV_per_atom": 72}, "structure": {"cell": {"a": 8.18, "b": 11.398, "c": 3.897}, "sites": [["Y", "4g", 0.2421, 0, 0], ["Y", "4j", 0, 0.25, 0.5], ["Al", "2c", 0.5, 0, 0.5], ["S", "2d", 0, 0, 0.5], ["S", "4e", 0.25, 0.25, 0]], "relaxed_in": "r²SCAN", "before_relaxation": {"source": "a calculated one from the Alexandria database", "space_group": "Cmmm", "cell": {"a": 8.167, "b": 11.399, "c": 3.911}, "sites": [["Y", "4g", 0.2403, 0, 0], ["Y", "4j", 0, 0.2485, 0.5], ["Al", "2c", 0.5, 0, 0.5], ["S", "2d", 0, 0, 0.5], ["S", "4e", 0.25, 0.25, 0]]}}, "notes_on_the_results": {"notes": ["Through its 4 S, Y1 shares edges with 5 Y, and corners with 10 Y (Y–S–Y 89 to 180°). Through its 5 S, Y2 shares edges with 8 Y, and corners with 9 Y (Y–S–Y 91 to 180°). That count leaves out Al.", "No lower state came from starting with parallel spins."]}, "run_times": {"relaxation_and_ground_state": ["The learned potential PET-MAD, first guess at the structure, which DFT may not use (8 atoms): 13 s on 4 vCPUs (AMD EPYC).", "r²SCAN single point, 5 runs (8 atoms): from 8 s (180 k-points, spin-polarised, light settings) to 28 s (528 k-points) on 4 vCPUs, summing to 87 s.", "r²SCAN relaxation (8 atoms, 240 k-points, 5 steps): 13 s on 16 vCPUs (Intel Xeon).", "r²SCAN single point with band energies (8 atoms, 240 k-points, bands at 198 k-points): 7 s on 16 vCPUs (AMD EPYC).", "Together these used 12 vCPU-minutes."]}}